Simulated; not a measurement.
{"formula": "C11H24N2O4", "space_group": "P1", "property": "effective masses", "method": {"name": "r²SCAN+rVV10 without spin–orbit coupling or phonons, as the bare bands' conductivity masses, averaged over each edge's carriers at 300 K", "program": "The DFT code and BoltzTraP2 26.3.1"}, "notes": ["A carrier's mass is the harmonic mean over directions.", "The distance to the next band is the least at one k-point, among the states within 0.1 eV of the edge.", "Values are capped at 50 mₑ. A heavier mass is only rough, and the interpolation's noise can make it far too light.", "Coordinates of k are in the reciprocal axes of the conventional cell.", "The remaining notes are on the crystal's structure and ground state.", "In a crystal of molecules, the gap in r²SCAN+rVV10 was typically 35 to 45% narrower than by G₀W₀ in our tests."], "caution": "Some of these results are doubtful; see the notes after them.", "values": {"electron_mass_mₑ": 8.7, "electron_masses_by_direction_mₑ": {"at 14° from [110]": 3.5, "at 25° from [1−10]": 25, "at 2° from [011]": "over 50"}, "electron_density_of_states_mass_mₑ": 9.6, "effective_density_of_conduction_states_at_300_K_per_cm3": 7.5e+20, "conduction_bottom_at": "zone-boundary point k = (0.5, 0, 0)", "distance_to_the_next_conduction_band_eV": 0.12, "hole_mass_mₑ": 5.1, "hole_masses_by_direction_mₑ": {"at 3° from b": 1.9, "at 11° from the normal to the bc plane": 13, "normal to the ab plane": "over 50"}, "hole_density_of_states_mass_mₑ": 11, "effective_density_of_valence_states_at_300_K_per_cm3": 9.2e+20, "valence_top_at": "near k = (0.01, 0.29, −0.15)", "distance_to_the_next_valence_band_eV": 0.05}, "structure": {"cell": {"a": 5.057, "b": 5.377, "c": 12.758, "alpha": 92.43, "beta": 98.58, "gamma": 112.78}, "sites": [["C", "1a", 0, 0, 0], ["C", "1a", -0.0107, 0.8785, 0.8081], ["C", "1a", 0.467, 0.2325, 0.2909], ["C", "1a", 0.5583, 0.6253, 0.894], ["C", "1a", 0.5957, 0.241, 0.4082], ["C", "1a", 0.6072, 0.9683, 0.432], ["C", "1a", 0.6684, 0.2257, 0.2139], ["C", "1a", 0.8058, 0.899, 0.8905], ["C", "1a", 0.8391, 0.1398, 0.6682], ["C", "1a", 0.8514, 0.8671, 0.692], ["C", "1a", 0.9101, 0.5035, 0.2122], ["H", "1a", 0.0546, 0.4946, 0.1577], ["H", "1a", 0.0421, 0.5863, 0.2913], ["H", "1a", 0.0302, 0.6074, 0.6297], ["H", "1a", 0.0313, 0.6943, 0.8163], ["H", "1a", 0.1045, 0.8612, 0.0228], ["H", "1a", 0.1716, 0.201, 1.0004], ["H", "1a", 0.2016, 0.0506, 0.8236], ["H", "1a", 0.1912, 0.1658, 0.4511], ["H", "1a", 0.2521, 0.9404, 0.6466], ["H", "1a", 0.2584, 0.0565, 0.2718], ["H", "1a", 0.4138, 0.4994, 0.4693], ["H", "1a", 0.4196, 0.4138, 0.283], ["H", "1a", 0.4682, 0.2828, 0.5545], ["H", "1a", 0.4192, 0.6441, 0.9491], ["H", "1a", 0.4219, 0.5396, 0.8158], ["H", "1a", 0.5378, 0.1538, 0.1339], ["H", "1a", 0.6482, 0.4794, 0.922], ["H", "1a", 0.6326, 0.7059, 0.6732], ["H", "1a", 0.7121, 0.0463, 0.8682], ["H", "1a", 0.761, 0.0773, 0.2351], ["H", "1a", 0.8165, 0.6475, 0.1857], ["H", "1a", 0.8142, 0.4021, 0.4286], ["H", "1a", 0.8742, 0.0109, 0.0612], ["H", "1a", 0.9724, 0.8229, 0.5442], ["O", "1a", 0.0564, 0.3087, 0.6369], ["O", "1a", 0.3912, 0.8003, 0.4643], ["O", "1a", 0.6172, 0.1796, 0.683], ["O", "1a", 0.828, 0.9272, 0.4165], ["N", "1a", 0.0357, 0.8046, 0.6234], ["N", "1a", 0.4074, 0.3019, 0.4753]], "relaxed_in": "r²SCAN+rVV10", "starting_structure": "a measured one from the Crystallography Open Database"}, "ground_state": {"method": "r²SCAN+rVV10", "program": "dft", "energy_above_hull_meV_per_atom": 65, "magnetic_order": "none"}, "notes_on_the_results": {"notes": ["Electrons, whose edge lies at the zone-boundary point k = (0.5, 0, 0): 3.49 mₑ at 14° from [110], 24.7 at 25° from [1−10] and 55 at 2° from [011], with a harmonic mean of 8.68. Their density-of-states mass, with all bands and valleys, is 9.65 mₑ. At the edge's own wavevector, the next band lies 0.25 eV higher. Among the states within 0.1 eV of the edge, that vertical distance falls to about 0.12 eV.", "Holes, whose edge lies at a point near k = (0.01, 0.29, −0.15): 1.95 mₑ at 3° from b, 13.4 at 11° from the normal to the bc plane and 1300 normal to the ab plane, with a harmonic mean of 5.10. Their density-of-states mass, with all bands and valleys, is 11.1 mₑ. At the edge's own wavevector, the next band lies 0.14 eV lower. Among the states within 0.1 eV of the edge, that vertical distance falls to about 0.05 eV.", "HSE06 puts the valence top near k = (0.06, −0.32, 0.48), so the holes' masses may differ from these.", "The remaining notes are on the crystal's structure and ground state.", "Its volume ends 6% smaller than in the measured structure from which it began. The calculation leaves out thermal and zero-point expansion."], "on_the_method": {"known_error": "We have no test on crystals of molecules or on bands as narrow as its electrons' and holes', whose masses depend strongly on the functional, and whose real carriers often hop as small polarons."}}, "run_times": {"this_property": ["r²SCAN+rVV10 single point with band energies, 6 runs (41 atoms, 32 k-points): from 8 s (bands at 2 k-points) to 29 s (bands at 320 k-points) on 16 vCPUs (AMD EPYC), summing to 2.1 min.", "BoltzTraP2, band interpolation and Boltzmann transport (41 atoms, 7 bands, 470 irreducible k-points): 6 s on 4 vCPUs (AMD EPYC).", "Together these used 33 vCPU-minutes."]}}